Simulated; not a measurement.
{"formula": "CaNbVO6", "space_group": "P-31c", "property": "elastic stiffness", "method": {"name": "r²SCAN, from the stresses under strains of about 1% with the atoms relaxed, at 0 K", "program": "dft", "known_error": "In our tests of r²SCAN on semiconductors and insulators without moments, the bulk modulus was typically 6% from the measured one (167 crystals), and the shear modulus 4%, mostly too high (57)."}, "notes": ["The constants are the independent ones, in Voigt's notation, with x along a and y in the plane of a and b.", "The first three moduli are a polycrystal's, as Hill's means of Reuss's and Voigt's bounds, and they give the sound speeds and the Debye temperature. The hydrostatic bulk modulus is a single crystal's, in the limit of zero pressure. The minimum conductivity is Cahill's estimate of what vibrations alone would carry in the same solid fully disordered, at high temperature, and isn't the crystal's.", "An elastically stable crystal can still have unstable vibrations.", "The remaining notes are on the crystal's structure and ground state.", "In our tests on thirteen oxides of pentavalent V, the gap in r²SCAN was from 13% narrower than the measured one to 30% wider, and more often wider."], "structure": {"cell": {"a": 5.1, "c": 9.973}, "sites": [["Ca", "2b", 0, 0, 0], ["Nb", "2c", "1/3", "2/3", 0.25], ["V", "2d", "2/3", "1/3", 0.25], ["O", "12i", 0.0154, 0.3804, 0.644]], "relaxed_in": "r²SCAN", "starting_structure": "a calculated one from the Alexandria database"}, "values": {"bulk_modulus_GPa": 117, "shear_modulus_GPa": 51.3, "young_modulus_GPa": 134, "poisson_ratio": 0.31, "elastically_stable": true, "elastic_constants_GPa": {"C11": 267, "C12": 140, "C13": 63.1, "C33": 119, "C44": 44.8, "C15": 20.0}, "density_g_per_cm3": 4.14, "hydrostatic_bulk_modulus_GPa": 103, "bulk_modulus_bounds_GPa": [103, 132], "shear_modulus_bounds_GPa": [46.3, 56.4], "universal_anisotropy_index": 1.4, "bulk_over_shear_modulus": 2.29, "young_moduli_along_x_y_z_GPa": [165, 165, 99.2], "linear_compressibilities_along_x_y_z_per_TPa": [1.38, 1.38, 6.96], "longitudinal_sound_speed_km_per_s": 6.7, "transverse_sound_speed_km_per_s": 3.52, "mean_sound_speed_km_per_s": 3.94, "debye_temperature_K": 506, "minimum_lattice_thermal_conductivity_W_per_m_K": 1.4}, "ground_state": {"method": "r²SCAN", "program": "dft", "energy_above_hull_meV_per_atom": 85, "magnetic_order": "none"}, "run_times": {"this_property": ["r²SCAN relaxation in a fixed cell for the elastic constants, 5 runs (18 atoms, 108 k-points): from 6 s (2 steps) to 32 s (7 steps) on 16 vCPUs, summing to 90 s."]}}